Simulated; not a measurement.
{"fragment": "CH2C(O)CHO", "formula": "C3H3O2", "face": "Cu(111)", "about": "Part of a network of reactions for the thermal atomic layer deposition of Cu on itself. The slab was cut from the crystal at rev-vdW-DF2's lattice (a = 3.608 Å), and is 6.2 Å thick, with its lowest 50% of atoms held. In rev-vdW-DF2's tests of this slab with Cl, CO and an adatom, a finer k-mesh than the energies' moved an energy of adsorption by up to 0.02 eV (1.4%), a wider cell (where the site was the same) by 0.03 eV (2.2%), and more held layers by 0.04 eV (3.0%), where the percentages are of those energies' mean size.", "method": "Plane-wave PAW DFT. rev-vdW-DF2 made the structures and vibrations, from starts that learned potentials proposed, and r²SCAN+rVV10, optB88-vdW and RPBE are single points on those structures. optB88-vdW is close kin to rev-vdW-DF2, so their agreement shows little, and RPBE has no dispersion, so it binds large fragments too weakly. A star marks what is adsorbed. Each fragment is alone in its cell on a clean face, where a film that grows is crowded and rough. Energies are electronic, with no zero-point energy unless they say so. The slab is Cu64, with its lowest 32 atoms held, in a cell of 0.90 nm² by 25 Å, with a dipole correction. Its k-mesh is 2×2 shifted for structures and 4×4 shifted for energies, which are extrapolated from a Gaussian smearing of 0.2 eV. Each energy had a search for lower electronic states. rev-vdW-DF2's also tested for a magnet, and the other methods have spin only where it found one. Free molecules and solids were relaxed in rev-vdW-DF2 too, in cells and meshes of their own, and each method has one cutoff for them and the slab. Atoms count as bonded within 1.22 times the sum of their covalent radii plus 0.1 Å, and hollows of different stacking aren't told apart. Wavenumbers are with the slab held still, so by the reduced mass the stretch of a bond to one of its atoms is too low, by up to about half where that atom is much the lighter.", "search": "The learned potential PET-MAD relaxed 112 starts, which were made by docking it at random sites. It then tried 96 changes to the lowest. Another learned potential relaxed 144 more starts. DFT relaxed 5 of the proposed structures.", "known_errors": ["Against 9 binding energies of H, O and small molecules on Ru, Rh and Ir, derived from measurements, the mean absolute error was 0.33 eV (29% of the mean size) in rev-vdW-DF2, 0.49 (43%) in r²SCAN+rVV10, 0.33 (29%) in optB88-vdW and 0.29 (25%) in RPBE. In rev-vdW-DF2, all of them were too strong. RPBE's error is mostly that of NH₃ and two alkanes, which it binds too weakly or not at all. In rev-vdW-DF2, 7 differences between them of over 0.2 eV (0.61 on average) were 25% off, and 100% had the right sign. So rev-vdW-DF2 missed our pass mark (0.2 eV and 25%, with differences under 50% off and 85% right in sign). Trends between faces are barely tested. No measured case had a halogen, a precursor or a large ligand, or was on Mo or a compound.", "A random 75 early fragments were searched again, about three times as hard and from another seed. In rev-vdW-DF2 that found a state over 0.1 eV lower (3% of a mean formation energy) in 6 of them, by at most 0.8 eV. The larger ones among them had had about 50 to 65 starts on PET-MAD, where later ones have 112."], "formation_energy_eV": {"reaction": "3 CH4(g) + 2 H2O(g) → CH2C(O)CHO* + 6.5 H2(g)", "rev-vdW-DF2": 4.62, "r²SCAN+rVV10": 4.86, "optB88-vdW": 4.4, "RPBE": 6.02, "range": "1.62 eV, 33% of their mean size (0.46 eV without RPBE)", "signs": "agree"}, "in_rev-vdW-DF2": {"bonded": "O to 3 Cu; O to 1 Cu", "bonds_to_the_slab_Å": {"O5–Cu(s)": [2.07, 2.07, 2.16], "O8–Cu(s)": [2.11]}, "own_bonds_Å": {"C1–H2": 1.09, "C1–H3": 1.09, "C1–C4": 1.36, "C4–O5": 1.34, "C4–C6": 1.47, "C6–H7": 1.11, "C6–O8": 1.24}, "bader_charge_e": -0.66, "bader_charges_e": {"C1": -0.04, "H2": 0.04, "H3": 0.06, "C4": 0.59, "O5": -1.16, "C6": 0.91, "H7": 0.05, "O8": -1.1}, "work_function_eV": {"clean": 5.02, "with_it": 4.02}, "d_band_centre_of_the_bonded_atoms_when_clean_eV": -2.44, "largest_move_of_a_slab_atom_Å": 0.11, "wavenumbers_cm-1": "57 68 75 170 176 196 224 334 455 527 671 676 849 879 933 974 1274 1329 1389 1566 1594 2897 3070 3166", "poses_and_their_eV_above_it_on_the_structures_mesh": [["O to 3 Cu; O to 1 Cu", 0.0], ["O to 3 Cu; O to 1 Cu", 0.04], ["C to 1 Cu (×2); O to 2 Cu; O to 1 Cu", 0.07], ["C to 1 Cu (×2); O to 2 Cu; O to 1 Cu", 0.09], ["C to 1 Cu (×2); O to 1 Cu; O to 2 Cu", 0.11]], "structure_Å": "C1 0.00 0.00 3.72; H2 0.30 -0.17 4.75; H3 -0.93 0.54 3.52; C4 0.78 -0.45 2.70; O5 0.50 -0.29 1.40; C6 2.02 -1.17 3.03; H7 2.23 -1.29 4.12; O8 2.82 -1.63 2.21; Cu(s) 0.36 -1.79 -0.02; Cu(s) -0.95 0.55 0.04; Cu(s) 1.73 0.58 -0.02; Cu(s) 2.96 -1.71 0.11"}, "run_times": ["a search for a fragment's poses with the learned potential PET-MAD (72 atoms): 572 s on 16 vCPUs (AMD EPYC).", "relaxations with a learned potential, and not DFT (72 atoms): 27 s on one shared H100.", "rev-vdW-DF2 relaxation of a slab, 6 runs (64 to 72 atoms): 33 to 641 s each on 16 vCPUs (AMD EPYC, Intel Xeon).", "rev-vdW-DF2 single point on a slab, with a search for lower electronic states, 3 runs (64 to 72 atoms): 22 to 346 s each on 16 vCPUs (AMD EPYC).", "r²SCAN+rVV10 single point on a slab, with a search for lower electronic states, 2 runs (64 to 72 atoms): 210 to 341 s each on 16 vCPUs (AMD EPYC, Intel Xeon).", "optB88-vdW single point on a slab, with a search for lower electronic states, 2 runs (64 to 72 atoms): 70 to 73 s each on 16 vCPUs (AMD EPYC, Intel Xeon).", "RPBE single point on a slab, with a search for lower electronic states, 2 runs (64 to 72 atoms): 50 to 288 s each on 16 vCPUs (AMD EPYC, Intel Xeon).", "rev-vdW-DF2 force constants of an adsorbate by finite differences in the DFT code, 2 runs (72 atoms): 294 to 328 s each on 16 vCPUs (AMD EPYC)."]}